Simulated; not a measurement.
{"material": "amorphous Zr₀.₇Si₀.₃O₂ on monolayer WSe₂", "family": "amorphous insulators on monolayer channels", "design": {"channel": "WSe2", "host": "Zr", "guest": "Si", "share": 0.3, "nitrogen": 0}, "what": "one periodic stack of amorphous Zr₀.₇Si₀.₃O₂ and monolayer WSe₂, with two interfaces", "formula": "W12Zr28H8O84Se24Si12", "method": "A stack is periodic, with one perfect trigonal prismatic sheet of 12 formula units between the two faces of a film of the insulator. The film was melted and quenched alone by the learned potential PET-MAD, with every mass set to 25 u, and four hydrogens on each face, which extra anions balance (two H₂O in an oxide). Restraints kept it within 21 Å, the anions apart, and each hydrogen on an anion near its face. That potential, with D3's dispersion, laid the sheet on the film and set the stack's height. Then r²SCAN+rVV10 relaxed its atoms for up to about eight steps at Γ, and r²SCAN at one other k-point lined up the sheet and the film's middle by the potentials at their atoms. The insulator's edges are medians over 6 cells of the glass alone, which PET-MAD quenched and r²SCAN relaxed. They are from PBE0 with 1/ε∞ of exact exchange, in one snapshot of PET-MAD's zero-point and 300 K vibrations. The sheet is cut from the 2H crystal, as r²SCAN+rVV10 relaxes that. Its edges are the free sheet's in HSE06, each moved as spin–orbit coupling moves r²SCAN's. The code is our DFT code, but for the crystal, the spin–orbit shifts and the glass's ε∞, which are VASP's.", "check_against_measurements": {"summary": "This method failed its check, against 20 barriers for holes by photoemission on MoS₂ and WS₂ of one or more layers. A change of insulator was 1.31 eV off (root mean square), where 0.5 was allowed and predicting no change gives 1.28. The values were 1.0 eV off, and the worst, one each of TiO₂ and ZnO, 2.5 eV. Three changes of channel on silica were 0.95 eV off, against 0.57. Six conduction edges by internal photoemission were from 0.4 eV too low to 1.4 eV too high. These figures are from before hydrogen was tethered to the anions in the melt. The channel's gap, which the barrier for electrons subtracts, is unchecked, as are the density, the permittivity and the bonds.", "properties": {}}, "caveats": ["The barriers rest on the dipoles of the film's faces, which the potential and the assumed amount of hydrogen set, and the standard errors leave that out. The potential feels no long-range field, and nothing keeps a film unpolarised. So a stack's barriers are for the film's middle, between faces whose own can differ by 2 eV. An insulator that is grown on a sheet may meet it quite differently, and its screening of the sheet's gap isn't included.", "A stack has a gap if r²SCAN gives it over 0.3 eV at its one k-point. The others are averaged in, and the mean is unsound if they are the majority.", "By our own rule, a cell is partly crystallised if its cations' strongest Bragg peak is over half a perfect crystal's. Glassy ones have 0.15 to 0.4 of it, and some lie between.", "The hybrid's gaps of these glasses can miss those of real films by about 2 eV either way. Silica's is 9.9 eV against a measured 8.9 (Afanas'ev and Stesmans, 2000).", "The quick quench leaves defects in some films, such as molecules of water, or silicon with under four anions."], "this_stack": {"electron_barrier_ev": 1.475, "hole_barrier_ev": 2.984, "r2scan_gap_at_one_k_point_ev": 2.283}, "mean_of_all_stacks": {"electron_barrier_ev": 1.121, "hole_barrier_ev": 3.341, "percent_with_a_gap": 100.0}, "partly_crystallised": false, "strongest_bragg_peak_of_the_cations": 0.225, "closest_pair_across_without_hydrogen": {"atoms": "Se–O", "angstrom": 3.09}, "hydrogens_on_no_anion": 0, "oxygens_with_two_or_more_hydrogens": 1, "silicons_with_under_four_anions": 0, "quench_ps": 14.4, "structure_from_learned_potential": {"lattice_angstrom": [[11.424, 0.0, 0.0], [-5.712, 9.894, 0.0], [0.0, 0.0, 25.321]], "sites_fractional": [["W", 0.1455, 0.6811, 0.0629], ["Se", 0.8126, 0.3469, 0.9971], ["Se", 0.8131, 0.3473, 0.1289], ["W", 0.3134, 0.0146, 0.0632], ["Se", 0.9797, 0.6815, 0.9973], ["Se", 0.9801, 0.6811, 0.129], ["W", 0.1464, 0.1811, 0.0633], ["Se", 0.8142, 0.8485, 0.9982], ["Se", 0.8133, 0.8477, 0.1286], ["W", 0.3129, 0.514, 0.063], ["Se", 0.9802, 0.1804, 0.9973], ["Se", 0.9801, 0.1817, 0.129], ["W", 0.4802, 0.8478, 0.0631], ["Se", 0.1465, 0.5141, 0.9972], ["Se", 0.144, 0.514, 0.1275], ["W", 0.4803, 0.3471, 0.0633], ["Se", 0.1469, 0.015, 0.9977], ["Se", 0.1471, 0.0149, 0.1287], ["W", 0.6469, 0.6809, 0.0632], ["Se", 0.3139, 0.3476, 0.9976], ["Se", 0.3137, 0.3481, 0.1286], ["W", 0.8137, 0.0152, 0.0634], ["Se", 0.4805, 0.6806, 0.9976], ["Se", 0.4797, 0.6809, 0.1285], ["W", 0.6469, 0.1808, 0.0633], ["Se", 0.3125, 0.8471, 0.998], ["Se", 0.3134, 0.8478, 0.1281], ["W", 0.8136, 0.5139, 0.0632], ["Se", 0.48, 0.1803, 0.9974], ["Se", 0.48, 0.1805, 0.129], ["W", 0.9807, 0.8482, 0.0633], ["Se", 0.6466, 0.514, 0.9979], ["Se", 0.6469, 0.5145, 0.1287], ["W", 0.9782, 0.3464, 0.0627], ["Se", 0.647, 0.014, 0.9975], ["Se", 0.6463, 0.014, 0.1291], ["Si", 0.6386, 0.8323, 0.7021], ["O", 0.4718, 0.1419, 0.4304], ["O", 0.6982, 0.7096, 0.8931], ["Zr", 0.1351, 0.7213, 0.7441], ["Zr", 0.4828, 0.8751, 0.8065], ["O", 0.6373, 0.7923, 0.3658], ["Zr", 0.679, 0.7267, 0.8161], ["Si", 0.8543, 0.3939, 0.5259], ["O", 0.9533, 0.9275, 0.249], ["O", 0.2736, 0.2611, 0.4726], ["Zr", 0.2933, 0.2714, 0.7751], ["O", 0.3777, 0.492, 0.5263], ["Zr", 0.092, 0.9783, 0.8149], ["O", 0.5641, 0.4011, 0.4228], ["O", 0.2174, 0.8759, 0.3264], ["O", 0.9591, 0.8364, 0.5177], ["Zr", 0.0582, 0.3201, 0.6026], ["O", 0.8409, 0.7649, 0.6227], ["O", 0.1767, 0.1736, 0.8352], ["O", 0.265, 0.5121, 0.2328], ["O", 0.6393, 0.8374, 0.2634], ["O", 0.4198, 0.2882, 0.5549], ["O", 0.1862, 0.3998, 0.7701], ["O", 0.7316, 0.9582, 0.4646], ["O", 0.7275, 0.674, 0.4331], ["O", 0.3928, 0.908, 0.8823], ["O", 0.6448, 0.2681, 0.6206], ["O", 0.9578, 0.6576, 0.6967], ["O", 0.6441, 0.8235, 0.6388], ["O", 0.9783, 0.8845, 0.3407], ["O", 0.2088, 0.7312, 0.2383], ["O", 0.4418, 0.4753, 0.7645], ["O", 0.1901, 0.5117, 0.4761], ["O", 0.6984, 0.129, 0.4176], ["O", 0.6853, 0.9308, 0.8196], ["Si", 0.677, 0.3019, 0.682], ["Zr", 0.1284, 0.5544, 0.2782], ["O", 0.5498, 0.1818, 0.7151], ["O", 0.482, 0.6886, 0.8205], ["Zr", 0.3434, 0.5876, 0.7585], ["O", 0.4321, 0.8578, 0.3955], ["O", 0.5339, 0.0673, 0.8038], ["O", 0.7547, 0.3812, 0.3611], ["O", 0.9122, 0.5522, 0.5343], ["Zr", 0.8244, 0.5182, 0.758], ["O", 0.9611, 0.9908, 0.4319], ["O", 0.429, 0.5886, 0.4293], ["Zr", 0.9903, 0.3425, 0.7435], ["Si", 0.3583, 0.5896, 0.4847], ["O", 0.672, 0.4409, 0.6978], ["O", 0.3666, 0.7586, 0.6174], ["Zr", 0.2878, 0.3944, 0.2949], ["O", 0.0265, 0.3048, 0.4111], ["O", 0.2027, 0.6053, 0.6995], ["O", 0.2071, 0.8705, 0.6885], ["O", 0.8926, 0.9284, 0.8022], ["O", 0.852, 0.0385, 0.3393], ["Zr", 0.7954, 0.8208, 0.4823], ["Zr", 0.7653, 0.4835, 0.2991], ["O", 0.9005, 0.3154, 0.5652], ["Zr", 0.7904, 0.8464, 0.313], ["O", 0.7259, 0.633, 0.3198], ["Zr", 0.3668, 0.2379, 0.4135], ["Zr", 0.5189, 0.1905, 0.5624], ["Si", 0.689, 0.7274, 0.6061], ["O", 0.1714, 0.9289, 0.8803], ["O", 0.0786, 0.834, 0.4235], ["O", 0.1857, 0.5116, 0.603], ["Zr", 0.223, 0.7758, 0.3952], ["O", 0.1344, 0.7799, 0.5758], ["O", 0.3661, 0.2843, 0.6877], ["Zr", 0.667, 0.2948, 0.4283], ["O", 0.4448, 0.9057, 0.279], ["O", 0.0707, 0.583, 0.41], ["O", 0.4423, 0.2403, 0.7982], ["O", 0.6173, 0.3644, 0.2524], ["Zr", 0.2783, 0.0722, 0.6724], ["O", 0.1089, 0.0018, 0.6377], ["Zr", 0.5531, 0.9503, 0.4576], ["Si", 0.0522, 0.9476, 0.3969], ["O", 0.2191, 0.2041, 0.2685], ["Si", 0.2883, 0.6146, 0.6466], ["Zr", 0.5151, 0.4842, 0.6883], ["O", 0.9023, 0.1758, 0.7874], ["O", 0.2887, 0.7311, 0.7914], ["O", 0.2445, 0.8124, 0.4817], ["O", 0.5036, 0.8261, 0.7283], ["O", 0.3895, 0.3655, 0.3554], ["O", 0.757, 0.6114, 0.8015], ["O", 0.9996, 0.5157, 0.7738], ["O", 0.7695, 0.974, 0.7217], ["Zr", 0.0431, 0.7329, 0.5025], ["Zr", 0.0229, 0.7992, 0.6378], ["O", 0.9428, 0.5253, 0.2725], ["Zr", 0.5629, 0.5715, 0.3839], ["O", 0.056, 0.7931, 0.793], ["O", 0.681, 0.7559, 0.5445], ["O", 0.6907, 0.3123, 0.5124], ["Si", 0.3113, 0.3282, 0.5315], ["Si", 0.5595, 0.2096, 0.7812], ["O", 0.5884, 0.5702, 0.6195], ["O", 0.4254, 0.7496, 0.503], ["O", 0.1959, 0.0696, 0.7468], ["Si", 0.0562, 0.4462, 0.4378], ["O", 0.9038, 0.3845, 0.4656], ["O", 0.7067, 0.3359, 0.7936], ["Zr", 0.1465, 0.0174, 0.2873], ["O", 0.3839, 0.565, 0.6763], ["O", 0.3723, 0.0309, 0.6026], ["O", 0.2706, 0.9891, 0.24], ["O", 0.6432, 0.7032, 0.7277], ["O", 0.0312, 0.2783, 0.6764], ["Si", 0.8199, 0.0153, 0.7825], ["O", 0.1745, 0.2634, 0.5661], ["O", 0.192, 0.0788, 0.3742], ["O", 0.2598, 0.67, 0.336], ["O", 0.4495, 0.5885, 0.3144], ["Zr", 0.871, 0.1117, 0.4085], ["Zr", 0.3387, 0.8531, 0.5589], ["O", 0.5105, 0.0197, 0.5236], ["Si", 0.2923, 0.8737, 0.269], ["Zr", 0.4735, 0.774, 0.3251], ["O", 0.1253, 0.3932, 0.3129], ["O", 0.8261, 0.3396, 0.7009], ["H", 0.9409, 0.9446, 0.2126], ["H", 0.6397, 0.9021, 0.2389], ["H", 0.3325, 0.5792, 0.2097], ["H", 0.5549, 0.2734, 0.2416], ["H", 0.3082, 0.9156, 0.879], ["H", 0.1188, 0.8315, 0.8806], ["H", 0.4592, 0.9977, 0.8939], ["H", 0.733, 0.6534, 0.9053]]}, "structure_after_r2scan": {"lattice_angstrom": [[11.424, 0.0, 0.0], [-5.712, 9.894, 0.0], [0.0, 0.0, 25.321]], "sites_fractional": [["W", 0.1152, 0.7056, 0.0625], ["Se", 0.782, 0.3725, 0.9963], ["Se", 0.7823, 0.3722, 0.1283], ["W", 0.2825, 0.0393, 0.0621], ["Se", 0.949, 0.7059, 0.9964], ["Se", 0.9491, 0.7059, 0.1287], ["W", 0.1151, 0.2051, 0.062], ["Se", 0.7826, 0.8735, 0.9966], ["Se", 0.7825, 0.8725, 0.1281], ["W", 0.2822, 0.5385, 0.0622], ["Se", 0.9487, 0.2053, 0.9959], ["Se", 0.9496, 0.2061, 0.1285], ["W", 0.4486, 0.8719, 0.0623], ["Se", 0.1156, 0.5389, 0.9963], ["Se", 0.1144, 0.5384, 0.1279], ["W", 0.4496, 0.3717, 0.0619], ["Se", 0.1155, 0.039, 0.9959], ["Se", 0.1165, 0.0396, 0.1281], ["W", 0.6159, 0.7052, 0.0622], ["Se", 0.2823, 0.372, 0.996], ["Se", 0.2828, 0.3707, 0.1274], ["W", 0.783, 0.0399, 0.0625], ["Se", 0.4492, 0.7054, 0.9961], ["Se", 0.4492, 0.7058, 0.128], ["W", 0.6154, 0.2059, 0.0623], ["Se", 0.2815, 0.8719, 0.997], ["Se", 0.2824, 0.873, 0.1279], ["W", 0.7823, 0.5391, 0.0625], ["Se", 0.449, 0.2051, 0.9958], ["Se", 0.4488, 0.2054, 0.1284], ["W", 0.9494, 0.8727, 0.0623], ["Se", 0.6156, 0.5388, 0.9963], ["Se", 0.6154, 0.5385, 0.1284], ["W", 0.9485, 0.3716, 0.0621], ["Se", 0.6158, 0.039, 0.9965], ["Se", 0.6153, 0.039, 0.1283], ["Si", 0.6455, 0.8219, 0.7021], ["O", 0.4787, 0.1396, 0.4276], ["O", 0.737, 0.7181, 0.8915], ["Zr", 0.1456, 0.7096, 0.7447], ["Zr", 0.4923, 0.8626, 0.809], ["O", 0.6408, 0.7888, 0.3665], ["Zr", 0.6947, 0.7195, 0.816], ["Si", 0.8611, 0.3859, 0.525], ["O", 0.9533, 0.9227, 0.2504], ["O", 0.2868, 0.2587, 0.4722], ["Zr", 0.3032, 0.2601, 0.7751], ["O", 0.3861, 0.4851, 0.5285], ["Zr", 0.1016, 0.9669, 0.8153], ["O", 0.5737, 0.3981, 0.4188], ["O", 0.2246, 0.8779, 0.3268], ["O", 0.9645, 0.8229, 0.5181], ["Zr", 0.0631, 0.3062, 0.6014], ["O", 0.8501, 0.7588, 0.6234], ["O", 0.1855, 0.1623, 0.8347], ["O", 0.2634, 0.5114, 0.2316], ["O", 0.6481, 0.8399, 0.2651], ["O", 0.4283, 0.2801, 0.5556], ["O", 0.1994, 0.3903, 0.7706], ["O", 0.7414, 0.952, 0.4664], ["O", 0.7327, 0.6693, 0.4323], ["O", 0.3975, 0.8871, 0.8843], ["O", 0.6551, 0.2578, 0.6203], ["O", 0.9672, 0.6455, 0.6972], ["O", 0.6495, 0.8118, 0.6388], ["O", 0.9833, 0.8794, 0.3423], ["O", 0.2173, 0.7386, 0.2381], ["O", 0.4532, 0.4638, 0.764], ["O", 0.1958, 0.5043, 0.4796], ["O", 0.7053, 0.1216, 0.4198], ["O", 0.697, 0.9228, 0.8181], ["Si", 0.6877, 0.29, 0.6819], ["Zr", 0.1324, 0.5593, 0.2757], ["O", 0.5609, 0.1697, 0.7152], ["O", 0.4959, 0.6778, 0.8211], ["Zr", 0.3583, 0.5787, 0.7586], ["O", 0.4411, 0.8557, 0.3957], ["O", 0.5388, 0.0532, 0.8042], ["O", 0.7661, 0.3726, 0.3598], ["O", 0.9204, 0.5435, 0.5359], ["Zr", 0.8338, 0.5051, 0.7581], ["O", 0.9702, 0.986, 0.4342], ["O", 0.4334, 0.5824, 0.4311], ["Zr", 0.0065, 0.3356, 0.7428], ["Si", 0.3645, 0.5821, 0.487], ["O", 0.6811, 0.4279, 0.6979], ["O", 0.3696, 0.7459, 0.6189], ["Zr", 0.2884, 0.3966, 0.2948], ["O", 0.0387, 0.3016, 0.4126], ["O", 0.2091, 0.5885, 0.7004], ["O", 0.2164, 0.8579, 0.6885], ["O", 0.9033, 0.9177, 0.7988], ["O", 0.8606, 0.0339, 0.3425], ["Zr", 0.8029, 0.8123, 0.483], ["Zr", 0.769, 0.4794, 0.2999], ["O", 0.9067, 0.3036, 0.5629], ["Zr", 0.7961, 0.8414, 0.3144], ["O", 0.7278, 0.6281, 0.321], ["Zr", 0.3744, 0.2358, 0.4111], ["Zr", 0.528, 0.1823, 0.5621], ["Si", 0.6971, 0.7172, 0.6064], ["O", 0.1825, 0.9203, 0.881], ["O", 0.0888, 0.8317, 0.4243], ["O", 0.1915, 0.4979, 0.603], ["Zr", 0.2334, 0.7761, 0.3949], ["O", 0.1429, 0.7708, 0.5758], ["O", 0.3762, 0.2722, 0.6874], ["Zr", 0.674, 0.2893, 0.4265], ["O", 0.4533, 0.9111, 0.2796], ["O", 0.0844, 0.5827, 0.4124], ["O", 0.4525, 0.2296, 0.798], ["O", 0.6179, 0.3622, 0.2543], ["Zr", 0.2891, 0.06, 0.6729], ["O", 0.1202, 0.9906, 0.6378], ["Zr", 0.5627, 0.9422, 0.4585], ["Si", 0.06, 0.9438, 0.398], ["O", 0.2136, 0.2031, 0.2714], ["Si", 0.2942, 0.5999, 0.6469], ["Zr", 0.5245, 0.4714, 0.6881], ["O", 0.9167, 0.1668, 0.7857], ["O", 0.2999, 0.7192, 0.7917], ["O", 0.2551, 0.8093, 0.4824], ["O", 0.5108, 0.8137, 0.7292], ["O", 0.3921, 0.3668, 0.3548], ["O", 0.7657, 0.599, 0.8003], ["O", 0.01, 0.5056, 0.7742], ["O", 0.7777, 0.965, 0.7201], ["Zr", 0.0524, 0.7237, 0.5022], ["Zr", 0.0306, 0.7877, 0.6384], ["O", 0.9463, 0.5294, 0.2713], ["Zr", 0.5655, 0.5681, 0.3831], ["O", 0.0671, 0.7815, 0.7937], ["O", 0.6875, 0.7453, 0.5449], ["O", 0.6977, 0.3054, 0.5113], ["Si", 0.321, 0.3211, 0.5317], ["Si", 0.5687, 0.197, 0.7813], ["O", 0.6004, 0.5594, 0.62], ["O", 0.4318, 0.7416, 0.5057], ["O", 0.2065, 0.0575, 0.7473], ["Si", 0.0667, 0.443, 0.4387], ["O", 0.9118, 0.382, 0.4644], ["O", 0.7165, 0.3228, 0.7938], ["Zr", 0.1484, 0.0167, 0.2878], ["O", 0.3926, 0.5524, 0.6758], ["O", 0.3826, 0.0223, 0.6029], ["O", 0.2788, 0.997, 0.2417], ["O", 0.6513, 0.6935, 0.7279], ["O", 0.0452, 0.2698, 0.6758], ["Si", 0.831, 0.0062, 0.7807], ["O", 0.1817, 0.2529, 0.565], ["O", 0.1968, 0.0763, 0.3745], ["O", 0.267, 0.6743, 0.3343], ["O", 0.4526, 0.5889, 0.3142], ["Zr", 0.8807, 0.1081, 0.411], ["Zr", 0.3468, 0.8435, 0.5598], ["O", 0.5183, 0.0125, 0.5232], ["Si", 0.3011, 0.8802, 0.2693], ["Zr", 0.481, 0.7764, 0.324], ["O", 0.1313, 0.4034, 0.3148], ["O", 0.8372, 0.3282, 0.7008], ["H", 0.9402, 0.9441, 0.2148], ["H", 0.6495, 0.9001, 0.2382], ["H", 0.327, 0.5756, 0.2065], ["H", 0.5647, 0.2755, 0.2379], ["H", 0.3151, 0.8991, 0.8807], ["H", 0.1252, 0.8234, 0.8845], ["H", 0.463, 0.9711, 0.9009], ["H", 0.7811, 0.671, 0.9046]]}, "definitions": "The barrier for holes is the channel's valence edge less the insulator's, and that for electrons is the insulator's conduction edge less the channel's. By our own rule, the glass's valence edge passes over one filled level for every 20 anions, which in oxides usually puts it 0.2 to 0.7 eV under the highest, and with nitrogen can put it further. Its conduction edge passes over up to as many empty levels that are spread over fewer than ten atoms.", "run_times": ["r²SCAN and HSE06 on the channel in our DFT code, 2 runs (3 to 12 atoms): 24 to 45 s each on 16 vCPUs (AMD EPYC, Intel Xeon).", "melt, quench and vibrations of the glass with PET-MAD, 6 runs (102 atoms): 1,764 to 1,959 s each on 4 vCPUs (AMD EPYC).", "r²SCAN relaxation of the glass in our DFT code, 6 runs (102 atoms): 129 to 312 s each on 16 vCPUs (AMD EPYC, Intel Xeon).", "levels of the glass in our DFT code, once with HSE06 and twice with dielectric-dependent PBE0, 6 runs (102 atoms): 191 to 314 s each on 16 vCPUs (AMD EPYC, Intel Xeon).", "melt and quench of the film with PET-MAD, 16 runs (132 atoms): 923 to 4,598 s each on 4 vCPUs (AMD EPYC, Intel Xeon).", "relaxation of the sheet on the film with PET-MAD and D3, 16 runs (168 atoms): 529 to 908 s each on 4 vCPUs (AMD EPYC).", "r²SCAN+rVV10 relaxation of the stack in our DFT code, 16 runs (168 atoms): 75 to 250 s each on 16 vCPUs (AMD EPYC, Intel Xeon)."]}